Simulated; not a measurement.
{"formula": "LuU4O4S5", "space_group": "I4/mmm", "property": "a calculation that gave no result", "of": {"calculation": "harmonic phonons", "settings": {"functional": "r2SCAN", "listed": true, "wide": true}}, "method": {"name": "harmonic phonons, for the crystal as relaxed in r²SCAN", "program": "dft"}, "notes": ["The remaining notes are on the crystal's structure and ground state.", "A partly filled 5f shell has several states in r²SCAN, and a calculation can end in one that is up to 0.1 eV per atom above the lowest, with another gap and another ranking of the magnetic orders.", "The ground state's moments on uranium are the spins alone, without the orbital moments that spin–orbit coupling brings. The real moments on uranium, and their order, may be quite different, or they may vanish.", "r²SCAN puts the filled 5f levels of uranium too high and the empty ones too low, which can close a gap, and then makes its magnetic order unreliable.", "r²SCAN can give a metal moments that are too large, or that the real one lacks, and can choose the wrong order."], "caution": "The crystal's structure or ground state is in some doubt; see the notes after the results.", "structure": {"cell": {"a": 3.837, "c": 34.293}, "sites": [["Lu", "2a", 0, 0, 0], ["U", "4e", 0, 0, 0.1913], ["U", "4e", 0, 0, 0.3867], ["O", "8g", 0, 0.5, 0.1504], ["S", "2b", 0, 0, 0.5], ["S", "4e", 0, 0, 0.0768], ["S", "4e", 0, 0, 0.2778]], "relaxed_in": "r²SCAN", "starting_structure": "a measured one from the Crystallography Open Database"}, "ground_state": {"method": "r²SCAN", "program": "dft", "energy_above_hull_meV_per_atom": 0, "magnetic_order": "ferromagnetic", "kind_of_order_is_decided_in_this_method": false}, "notes_on_the_results": {"notes": ["It was stopped before it finished.", "The remaining notes are on the crystal's structure and ground state.", "The magnetic order is undecided, since the lowest states are too close to rank with confidence."]}, "run_times": {"this_calculation": ["r²SCAN single point, 26 runs (spin-polarised): from 78 s (14 atoms, 512 k-points) to 99 min (28 atoms, 256 k-points) on 16 vCPUs, summing to 15 h.", "r²SCAN single point, 2 runs (spin-polarised): 22 min (14 atoms, 512 k-points) and 91 min (56 atoms, 128 k-points) on 32 vCPUs (Intel Xeon).", "r²SCAN single point, stopped by an error, 2 runs (56 atoms, 128 k-points, spin-polarised): 72 to 98 min each on 32 vCPUs (Intel Xeon).", "r²SCAN single point, stopped by an error (28 atoms, 256 k-points, spin-polarised): 33 min on 16 vCPUs (AMD EPYC).", "r²SCAN single point, with its SCF unconverged, 22 runs (spin-polarised): from 22 min to 1.9 h (both of those: 28 atoms, 256 k-points) on 16 vCPUs, summing to 20 h.", "r²SCAN single point, with its SCF unconverged, 20 runs (56 atoms, 128 k-points, spin-polarised): 58 min to 1.9 h each on 32 vCPUs, summing to 31 h.", "Together these used 1708 vCPU-hours."]}}